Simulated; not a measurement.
{"formula": "FeNi5Cu2", "space_group": "I4/mmm", "property": "magnetic moments under pressure", "method": {"name": "r²SCAN, from cells of slightly less and more volume with the shape and atoms relaxed, at 0 K", "program": "dft", "known_error": "In our tests of r²SCAN on three strongly magnetic metals, the net moment's fall with pressure was within 12% of the measured one in two of them, but three times too small in YFe₂, and in 29 crystals whose d ln m/d ln V was 1 or more, another meta-GGA found no magnetic order in half, and typically differed by a factor of two in the rest."}, "notes": ["The remaining notes are on the crystal's structure and ground state.", "r²SCAN puts the magnetic metals Cr, Fe and Co too low in energy beside many of their compounds, so one that has been made can seem unstable, most of all where that element is among its competing phases.", "r²SCAN can give a metal moments that are too large, or that the real one lacks, and can choose the wrong order."], "values": {"log_moment_slope_with_log_volume": 0.53, "hydrostatic_bulk_modulus_GPa": 200}, "structure": {"cell": {"a": 3.552, "c": 13.81}, "sites": [["Fe", "2a", 0, 0, 0], ["Ni", "2b", 0, 0, 0.5], ["Ni", "8g", 0, 0.5, 0.1226], ["Cu", "4e", 0, 0, 0.2505]], "relaxed_in": "r²SCAN", "starting_structure": "a calculated one from the Alexandria database"}, "ground_state": {"method": "r²SCAN", "program": "dft", "energy_above_hull_meV_per_atom": 32, "magnetic_order": "ferromagnetic"}, "notes_on_the_results": {"notes": ["With 2% less and more volume (steps of 0.02 in ln V), and the shape and atoms relaxed, in the same magnetic order, the pressure changes by +4.19 and −3.80 GPa, which is a bulk modulus of 200 GPa. Each 1% of volume changes a by 0.34% and c by 0.32%.", "The integral of the spin density's size, which is 0.95 μB per atom, changes by −1.08% when squeezed and by +1.03% when stretched, so d ln m/d ln V is 0.53. The net moment changes by −0.050 and +0.045 μB per formula unit."]}, "run_times": {"this_property": ["r²SCAN relaxation in a fixed cell, 5 runs (8 atoms, 1,125 k-points, spin-polarised): from 14 s to 23 s (both of those: 3 steps) on 16 vCPUs, summing to 92 s."]}}